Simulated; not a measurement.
{"property": "core-level binding energies and their shifts (XPS)", "surface": "bare W(110)", "species": "C6H6 (benzene), adsorbed whole. 6 of its C are each bonded to 1 W of the surface.", "structure_from": "r²SCAN+rVV10 in our DFT code relaxed it, after a search with a learned potential. It's the lowest structure found in which the adsorbate stays whole, and its reactions, which may lead lower, weren't searched for. In that functional it lies at -2.93 eV from the clean slab and the free adsorbate.", "series": ["Core levels after adsorption of substituted benzenes on bare W(110), changing the substituent", "Core levels after adsorption of aromatic rings on bare W(110), changing the ring", "Core levels after adsorption of C6H6 on the close-packed faces of bare metals, changing the metal", "Core levels after adsorption of C6H6 on the metals, nitrides and oxides that meet in selective deposition, changing the surface"], "slab": "The slab was cut from the bulk crystal, with 4 atomic layers. The lowest 2 are held at the bulk's places. Here its cell has 64 W, 6 C and 6 H in all, on 1.13 nm², which makes 0.88 of the added species per nm².", "definition": "A binding energy is the energy that takes one electron out of that atom's core shell, with the other electrons relaxed and the nuclei held, as in the main line of an X-ray photoelectron spectrum (XPS). It counts from the Fermi level. For a shift from a gas, the clean face's work function is added. A shift is this line less the other, so that a positive one is a higher binding energy. Its initial-state part is the change in the depth of the shell's Kohn–Sham level without a hole, and its final-state part is the rest, which is negative where the hole is better screened. Satellites, multiplets and vibrations are left out.", "method": "Plane-wave PAW DFT in VASP 6.6.1, in r²SCAN, RPBE and PBEsol, all on that one structure, with a cutoff of 450 eV, real-space projectors, Gaussian smearing of 0.15 eV, a Γ-centred 3×3 mesh, and the Coulomb kernel cut off across the vacuum. The PAW files are W_sv_GW, C and H. Each energy is the difference of two self-consistent total energies, with and without the hole (ΔSCF). The hole is spherical and has no spin, and the rest of the core is frozen. The runs have no spin. The electron goes to the Fermi level. Our own classical correction, for a charge and its mirror image with the calculated dipole, takes out the repulsion of the hole's periodic images. Charges are Bader's, from critic2, and count the hole's own. They're only a rough guide to a shift, since a hole makes its atom's basin swell, and the border between two atoms of one element moves easily. So a species' gain of Bader electrons overstates what the hole draws from the slab, most of all where its atom is bonded to the surface. A bond here is a distance within about 0.4 Å of the sum of two covalent radii.", "scale": "The calculation gives only differences, so each functional is made to match one measured line of each element, which no shift depends on: C 1s at 290.84 eV in CH4 gas (as given by Wang and Chong, 2025); W 4f7/2 at 31.4 eV from the Fermi level in tungsten (as given by the X-Ray Data Booklet).", "known_errors": "Our lab check was on faces of metals, clean and with atoms or small molecules. r²SCAN missed 19 measured shifts of the substrate's own top atoms by 0.07 eV on average, or 20% of their mean size (RPBE by 0.06 eV and PBEsol by 0.06 eV), and by 0.1 at most, and had the right sign in 15 of the 15 of 0.2 eV or more. It missed 34 binding energies by 0.20 eV on average, or 0.05% (RPBE by 0.26 eV and PBEsol by 0.27 eV), and by 0.7 at most. In a change of those from one species or surface to another it missed by 0.29 eV, or 23% of the changes' mean size. That met our own marks. It had no case like this one, with such a species on this sort of substrate, so these values' errors may be larger. On the molecules by which we chose the PAW files, r²SCAN's shifts differed on average from those of all-electron PySCF, whose whole core relaxes, by 0.05 eV for C (1%; 10 molecules; 0.03 eV in the final-state part alone) and 0.07 eV for W (1%; 4 molecules; 0.03 eV in the final-state part alone). In tests on Al, Cu or Ru, a line moved by 0.02 eV on average and 0.07 at most with the holes twice as far apart, at the same coverage (6 holes, in PBEsol); by 0.01 eV on average and 0.02 at most with a finer k-mesh (6 holes, in PBEsol); by 0.04 eV on average and 0.14 at most with a cutoff of 600 eV and exact projectors (6 holes, in r²SCAN). At the top of a tall species the holes' distance moved one by 0.11 eV. No thicker slab of a metal was tested. No shift of a surface species from a free molecule was checked against measurements, and such a one also has the error of the face's vacuum level. The lines are for this coverage, and include the field of the species in the other cells. In three PBEsol tests outside metals, a quarter of the coverage moved a line by 0.14 to 0.37 eV, or 14 to 27% of the species' change to the vacuum level. A line also depends on its structure: bonds 0.02 Å shorter moved one molecule's Hf 4f by 0.22 eV.", "substrate": {"about": "Its own lines are of a hole in a supercell of 64 atoms of the bulk crystal, at the slab's calculated lattice. The scales' crystals have lattices of their own, so even a pure metal's line can differ a little from the one that sets its scale.", "binding_energy_eV": {"W 4f7/2": {"r²SCAN": 31.39, "RPBE": 31.39, "PBEsol": 31.39}}, "clean_face's_work_function_eV": {"r²SCAN": 4.92, "RPBE": 4.68, "PBEsol": 4.92}, "work_function_with_the_species_in_r²SCAN_eV": 4.2}, "lines": [{"line": "C 1s", "atom": "C1", "which_is": "C in C6H6, bonded to H and 2 C, and to W of the surface", "atoms_like_it_with_itself": 3, "bond_lengths_ang": {"H": [1.08], "C": [1.43, 1.47], "surface W": [2.2]}, "height_over_the_clean_face's_outermost_heavy_atom_ang": 2.2, "binding_energy_eV": {"r²SCAN": 283.83, "RPBE": 283.87, "PBEsol": 283.97}, "shifts": [{"from": "free C6H6's C bonded to H and 2 C", "eV": {"r²SCAN": -1.57, "RPBE": -1.68, "PBEsol": -1.52}, "initial-state_part_in_r²SCAN_eV": 1.27, "final-state_part_in_r²SCAN_eV": -2.84}], "in_r²SCAN": {"bader_charge_without_and_with_the_hole_e": [-0.2, -1.29], "species'_gain_of_bader_electrons_with_the_hole": 0.85, "correction_for_the_hole's_images_already_included_eV": -0.01}}, {"line": "C 1s", "atom": "C2", "which_is": "C in C6H6, bonded to H and 2 C, and to W of the surface", "atoms_like_it_with_itself": 3, "bond_lengths_ang": {"H": [1.09], "C": [1.43, 1.46], "surface W": [2.52]}, "height_over_the_clean_face's_outermost_heavy_atom_ang": 2.2, "binding_energy_eV": {"r²SCAN": 284.52, "RPBE": 284.52, "PBEsol": 284.62}, "shifts": [{"from": "free C6H6's C bonded to H and 2 C", "eV": {"r²SCAN": -0.88, "RPBE": -1.03, "PBEsol": -0.87}, "initial-state_part_in_r²SCAN_eV": 2.06, "final-state_part_in_r²SCAN_eV": -2.94}], "in_r²SCAN": {"bader_charge_without_and_with_the_hole_e": [-0.26, -1.24], "species'_gain_of_bader_electrons_with_the_hole": 0.81, "range_of_the_like_atoms'_initial-state_shifts_from_this_one_eV": [0.0, 0.08], "correction_for_the_hole's_images_already_included_eV": 0.0}}, {"line": "W 4f7/2", "atom": "W3", "which_is": "surface W bonded to 10 W, and to 2 C of the species", "atoms_like_it_with_itself": 2, "bond_lengths_ang": {"W": "2.74 to 3.18", "species C": [2.2, 2.52]}, "height_over_the_clean_face's_outermost_heavy_atom_ang": 0.1, "binding_energy_eV": {"r²SCAN": 31.21, "RPBE": 31.23, "PBEsol": 31.23}, "shifts": [{"from": "the substrate's own line", "eV": {"r²SCAN": -0.18, "RPBE": -0.16, "PBEsol": -0.16}, "initial-state_part_in_r²SCAN_eV": -0.11, "final-state_part_in_r²SCAN_eV": -0.07}], "in_r²SCAN": {"bader_charge_without_and_with_the_hole_e": [0.32, -0.28], "correction_for_the_hole's_images_already_included_eV": 0.0}}, {"line": "W 4f7/2", "atom": "W4", "which_is": "surface W bonded to 10 W, and to C of the species", "atoms_like_it_with_itself": 2, "bond_lengths_ang": {"W": "2.69 to 3.17", "species C": [2.43]}, "height_over_the_clean_face's_outermost_heavy_atom_ang": 0.0, "binding_energy_eV": {"r²SCAN": 31.16, "RPBE": 31.17, "PBEsol": 31.18}, "shifts": [{"from": "the substrate's own line", "eV": {"r²SCAN": -0.23, "RPBE": -0.22, "PBEsol": -0.21}, "initial-state_part_in_r²SCAN_eV": -0.13, "final-state_part_in_r²SCAN_eV": -0.1}], "in_r²SCAN": {"bader_charge_without_and_with_the_hole_e": [0.13, -0.47], "range_of_the_like_atoms'_initial-state_shifts_from_this_one_eV": [0.0, 0.14], "correction_for_the_hole's_images_already_included_eV": 0.0}}], "agreement_of_the_functionals": {"shifts_whose_sign_they_agree_on": 4, "shifts_whose_sign_they_disagree_on": 0, "their_mean_span": "0.09 eV, or 12% of the shifts' mean size"}, "clean_face's_top_atoms'_binding_energies_in_r²SCAN_eV": ["W bonded to 10 W, 0.0 Å deep: 31.16", "W bonded to 14 W, 2.2 Å deep: 31.40"], "structure": {"about": "In Å, with z along the outward normal. The atoms with lines are numbered, and the rest of the species and the slab's nearest atoms follow.", "cell_ang": [[10.951, 0.0, 0.0], [-3.65, 10.325, 0.0], [0.0, 0.0, 20.0]], "atoms": ["C1 0.00 0.00 0.00", "C2 -1.16 0.84 -0.02", "W3 1.52 2.42 -2.17", "W4 2.47 -0.19 -2.24", "C -1.05 2.30 0.05", "C 0.28 2.88 -0.02", "C 1.46 2.07 0.00", "C 1.29 0.64 -0.28", "H -0.03 -0.95 0.52", "H -2.10 0.41 0.32", "H -1.82 2.84 0.60", "H 0.37 3.91 0.33", "H 2.35 2.41 0.52", "H 2.17 0.02 -0.01", "W -1.25 2.44 -2.11", "W -0.31 -0.18 -2.17", "W 1.51 -1.45 -4.41", "W 3.33 1.13 -4.41", "W 3.33 -2.74 -2.25", "W 5.16 -0.16 -2.25", "W 4.26 2.42 -2.26", "W 0.59 5.01 -2.27", "W 0.60 1.13 -4.42", "W 2.44 3.71 -4.43", "W 7.89 -0.16 -2.27", "W 4.25 -1.46 -4.42", "W 3.34 4.99 -2.27", "W -0.29 3.70 -4.41", "W 0.60 -2.76 -2.26"]}, "run_times": ["the ground state of a slab in VASP, in PBEsol and then RPBE and then r²SCAN (76 atoms): 5,199 s on 16 vCPUs (Intel Xeon).", "a core hole of a slab in VASP, in PBEsol and then RPBE and then r²SCAN, 4 runs (76 atoms): 5,632 to 8,788 s each on 16 vCPUs (AMD EPYC)."]}